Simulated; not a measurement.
{"formula": "Cs2BaP2O6", "space_group": "R-3m", "property": "band gap", "method": {"name": "HSE06, without phonons or spin–orbit coupling, but for the values that name the coupling", "program": "dft"}, "notes": ["Coordinates of k are in the reciprocal axes of the conventional cell."], "structure": {"cell": {"a": 6.33, "c": 18.273}, "sites": [["Cs", "6c", 0, 0, 0.2297], ["Ba", "3a", 0, 0, 0], ["P", "6c", 0, 0, 0.44], ["O", "18h", 0.1343, 0.8657, 0.5841]], "relaxed_in": "r²SCAN", "starting_structure": "a calculated one from the Alexandria database"}, "values": {"band_gap_eV": 6.04, "gap_type": "indirect", "valence_top_at": "zone-boundary point k = (0, 0, 1.5)", "conduction_bottom_at": "Γ", "least_direct_gap_eV": 6.45, "least_direct_gap_at": "Γ", "band_gap_with_spin_orbit_eV": 6.04}, "ground_state": {"method": "r²SCAN", "program": "dft", "energy_above_hull_meV_per_atom": 10, "band_gap_eV": 5.26, "magnetic_order": "none"}, "notes_on_the_results": {"notes": ["Spin–orbit coupling doesn't change the gap in r²SCAN on this structure, and so is taken not to change HSE06's."], "on_the_method": {"known_error": "In our tests on 19 crystals other than halides to which it gave over 6 eV, HSE06 missed the measured gap, mostly an edge of absorption, by 0.65 eV on average, and was usually too narrow."}}, "run_times": {"this_property": ["HSE06 single point with band energies (11 atoms, 25 k-points, bands at 4 k-points): 12 s on 16 vCPUs (Intel Xeon).", "r²SCAN+SOC single point with band energies (11 atoms, 4×4×4 k-mesh, with a search for the band edges over many further k-points): 9 s on 16 vCPUs (Intel Xeon).", "Together these used 5.6 vCPU-minutes.", "Of these, the runs added for a study of the band edges with spin–orbit coupling (methods run: r²SCAN+SOC) used 2.4 vCPU-minutes.", "A calculation may also rest on runs that weren't added for it."]}}